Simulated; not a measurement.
{"formula": "Pb2WO5", "space_group": "C2/m", "property": "Bader charges", "method": {"name": "r²SCAN, with Bader's analysis of the density", "program": "our DFT code", "known_error": "In our tests on over 100 crystals, our DFT code's and VASP's mean charges of an element differed by 0.01 e in the median, and by about 0.3 e at most, in perchlorates, where our DFT code's match a calculation with all the electrons."}, "notes": ["Sites are numbered by element in the order of the structure's list, and are given only where an element's atoms differ by 0.05 e or more.", "A Bader charge is not an oxidation state: in a salt it's usually smaller, and in an alloy it also counts how the atoms share the space.", "Our own script averages the atoms' charges, and gives any maximum of the density on a bond between two like atoms of a non-metal or metalloid to those atoms.", "The values leave out spin–orbit coupling.", "The remaining notes are on the crystal's structure and ground state.", "In a wide-gap oxide of Ti, V, Nb, Ta, Mo or W, the gap in r²SCAN is typically 0 to 15% below the measured edge of absorption, by our tests.", "With spin–orbit coupling a gap in r²SCAN is usually too narrow, so it needn't be nearer the real one than the gap without."], "values": {"mean_charges_e": {"Pb": 1.43, "W": 2.9, "O": -1.15}, "charges_of_unlike_sites_e": {"O1": -1.23, "O2": -1.14, "O3": -1.16, "O4": -1.11}, "mean_basin_volumes_Å3": {"Pb": 23.3, "W": 11.8, "O": 16.5}}, "structure": {"cell": {"a": 14.28, "b": 5.835, "c": 7.381, "beta": 113.32}, "sites": [["Pb", "4i", 0.0111, 0, 0.253], ["Pb", "4i", 0.3649, 0, 0.8864], ["W", "4i", 0.3315, 0, 0.3396], ["O", "4g", 0, 0.2471, 0], ["O", "4i", 0.2008, 0, 0.304], ["O", "4i", 0.411, 0, 0.599], ["O", "8j", 0.1446, 0.2568, 0.7801]], "relaxed_in": "r²SCAN", "starting_structure": "a calculated one from the Materials Project"}, "ground_state": {"method": "r²SCAN", "program": "our DFT code", "energy_above_hull_meV_per_atom": 5, "magnetic_order": "none"}, "run_times": {"this_property": ["Our DFT code, r²SCAN single point with Bader charges (16 atoms, 135 k-points): 7 s on 16 vCPUs (AMD EPYC)."]}}